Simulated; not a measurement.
{"material": "amorphous SiO₂/largely crystalline HfO₂ with an oxide layer of 75% C and 25% Dy", "family": "dipole layers between amorphous silica and largely crystalline hafnia", "design": {"dopant": "Dy", "codopant": "C", "share": 75}, "added_cations_1e14_per_cm2": {"C": 5.44, "Dy": 1.81}, "method": "Learned potentials made this structure. NEP89 quenched the two films, and PET-MAD relaxed them, and then, with every mass set to 25 u, melted the middle of the stack at 5000 K, held it at 3200 K for 4.5 ps, cooled it to 1400 K in 9 ps and then to 100 K, and relaxed it. r²SCAN in our DFT code at 500 eV (PAW, Γ point, dipole correction) then relaxed it for up to 12 steps, towards 0.12 eV/Å. Atoms tagged 0 stayed where the potentials put them, and those tagged 2 moved as one body. The undoped stacks' and crystalline oxides' values were calculated beforehand in our DFT code, with the same PAW files. A threshold shift is the vacuum step of a blank, which is the same stack with a layer of HfO₂, less this stack's. The learned potential is poor for open 4f shells, so it melted Y in place of Dy, and only the DFT relaxation tells the two apart. There Dy is trivalent, with its 4f electrons held in the core, so their levels are left out of the gap. In trials with C alone, no chain of bonds joined the silica to the hafnia in 12 of 16 cells. The shift of such a cell is that of two separate faces with the oxide between them, and not of a bonded gate stack. About half of the carbon was free CO₂.", "check_against_measurements": "This method missed its check: for six elements, differences between mean shifts were 0.32 V off, where 0.25 was allowed and predicting no change gives 0.44. That supports a large change's direction, and not its size. The other quantities are unchecked. No measured shift was compared for C. Measured with Dy alone, in other stacks: about −0.25 V from a 1 nm cap, of which an unknown share reached the interface (Van Elshocht et al., Journal of Vacuum Science and Technology B 27, 209, 2009).", "limits": "There is no silicon channel, gate metal or fixed charge, and the layer was put at the interface by hand. The potentials have no explicit long-range electrostatics. PET-MAD's energies favour large dipoles more than r²SCAN's do, so it probably exaggerates differences between layers. The slab's free faces can set its gap. The melt's height is fixed by an assumed volume for each oxide, which the added thickness mostly repeats.", "note": "This is one small glass. Its step scatters from glass to glass by 0.6 to 1.2 V, depending on the layer, so only the mean of many is a prediction. A state's shares are as our DFT code divides it among the atoms, and another division would give other shares.", "caution": "Some of these results are doubtful; see the notes after them.", "zero_of_the_shifts": "The blank only adds HfO₂ to HfO₂, which should shift nothing, yet its vacuum step lies 0.26 ± 0.05 V from that of the stack with no layer, for an unknown cause. So the zero of these shifts is unsure by about that much, and those from the blank were mostly more negative than the measured ones.", "r2SCAN": {"vacuum_step_hafnia_less_silica_eV": -2.398, "slab_gap_eV": 3.373, "highest_filled_state_shares": {"O": 0.95, "Si": 0.05, "Hf": 0.0, "C": 0.0, "Dy": 0.0}, "lowest_empty_state_shares": {"O": 0.39, "Si": 0.0, "Hf": 0.61, "C": 0.0, "Dy": 0.0}, "threshold_shift_V": 0.758, "largest_force_left_eV_per_angstrom": 0.762, "dopants": {"C": {"effective_coordination_number": 2.32, "oxygen_bond_angstrom": 1.198, "share_of_its_oxygens_on_Si": 0.0, "share_of_its_oxygens_on_Hf": 0.29}, "Dy": {"effective_coordination_number": 5.99, "oxygen_bond_angstrom": 2.264, "share_of_its_oxygens_on_Si": 0.38, "share_of_its_oxygens_on_Hf": 0.38}}, "Si_O_Si_bridges": 47, "oxygens_on_one_Si": 3, "O_O_bonds": 0}, "HSE06_on_that_structure": {"vacuum_step_hafnia_less_silica_eV": -2.497, "slab_gap_eV": 4.528}, "structure_from_the_learned_potentials": {"cell_angstrom": [10.5, 10.5, 30.0], "elements": "O O Si O Si O Si O O O O Si O Si O O Si O O O O O O Si O O O O Si O O O Si Si Si O O Si O O Si O Si O O Si Si O O Si O Si Si O Si Si O O O O O O O O O O O Si O O Si Si O O Hf Hf O O O Hf Hf O O O O Hf Hf O Hf O Hf Hf O O O O O O O Hf Hf O O O O O O O O O Hf Hf O O O Hf Hf O O Hf O Hf O O O O Hf O Hf Hf O Hf Hf O O O O O Hf O Hf O O O C O O Dy O O O C O C O O O O Dy C O O O C C O O", "tags": "00001100111011010101000000110000100001011011001110101111010001100100101011122122111212212221211121221111211112211212122221222111222112221212122111111111111111111111111", "positions_angstrom": [[2.664, 7.051, 7.492], [5.564, 3.476, 7.964], [6.219, 0.589, 6.994], [2.446, 10.055, 8.904], [4.285, 4.19, 11.792], [6.157, 10.335, 10.182], [6.163, 3.412, 6.463], [1.375, 8.033, 5.46], [7.834, 9.296, 12.143], [6.679, 6.727, 10.122], [0.4, 10.037, 10.289], [8.824, 4.387, 7.281], [4.823, 5.747, 11.846], [6.623, 2.309, 12.24], [7.292, 1.156, 8.106], [0.647, 5.661, 11.382], [5.41, 6.345, 5.97], [4.092, 7.162, 9.81], [6.736, 7.254, 5.66], [4.658, 4.042, 16.686], [0.376, 8.959, 7.711], [8.032, 5.595, 7.961], [9.531, 3.603, 8.522], [0.558, 3.048, 8.544], [3.46, 4.846, 8.542], [6.916, 9.828, 6.259], [5.353, 3.271, 12.67], [7.027, 2.253, 10.655], [0.179, 8.973, 6.113], [4.008, 6.889, 5.276], [3.392, 2.081, 8.564], [5.607, 4.732, 5.646], [1.061, 4.09, 11.587], [7.649, 8.38, 6.451], [3.836, 6.4, 8.419], [9.908, 4.815, 6.141], [5.872, 1.86, 5.997], [9.628, 9.832, 11.349], [5.21, 6.528, 7.568], [1.25, 7.67, 9.78], [9.369, 3.215, 13.927], [7.77, 8.082, 8.062], [5.278, 7.03, 10.916], [9.289, 6.675, 9.813], [9.162, 8.438, 5.814], [3.307, 0.58, 7.941], [7.9, 6.789, 9.034], [7.937, 2.772, 13.123], [9.281, 4.367, 15.078], [0.934, 4.253, 6.035], [0.045, 3.496, 12.767], [4.21, 3.451, 8.828], [7.339, 0.904, 9.734], [6.262, 0.705, 12.638], [1.111, 9.183, 9.156], [6.369, 9.756, 11.683], [0.987, 2.714, 5.414], [4.554, 3.502, 10.374], [1.383, 4.032, 7.565], [1.86, 5.415, 5.402], [4.829, 0.07, 7.69], [1.002, 3.262, 10.139], [8.682, 0.223, 10.24], [2.594, 0.757, 6.486], [7.766, 3.491, 6.482], [9.991, 0.006, 21.048], [0.278, 0.039, 5.606], [2.464, 6.873, 5.872], [5.386, 8.427, 11.786], [0.528, 1.597, 7.795], [0.074, 7.044, 10.722], [1.073, 1.298, 6.265], [8.089, 1.074, 18.726], [7.818, 5.529, 18.745], [9.072, 5.295, 20.494], [2.502, 8.71, 24.304], [1.032, 8.713, 22.91], [1.179, 8.495, 14.669], [9.003, 8.721, 22.703], [2.504, 1.708, 24.303], [9.034, 8.675, 20.605], [7.643, 8.691, 19.059], [5.084, 6.97, 21.104], [1.357, 10.461, 24.724], [10.444, 8.85, 18.988], [2.503, 5.206, 24.301], [10.42, 3.459, 23.188], [10.268, 3.324, 20.968], [7.757, 5.211, 24.288], [3.801, 6.958, 24.673], [5.166, 6.96, 23.198], [3.824, 1.845, 20.505], [3.8, 10.459, 24.679], [4.85, 3.494, 21.125], [2.203, 2.993, 15.23], [10.176, 6.985, 21.053], [9.003, 1.71, 22.706], [7.735, 6.908, 20.928], [1.035, 5.208, 22.905], [5.164, 10.46, 23.2], [3.809, 5.285, 20.561], [1.784, 9.006, 17.815], [5.377, 1.854, 19.114], [2.656, 6.843, 20.284], [3.749, 8.714, 22.718], [1.877, 9.38, 20.009], [2.447, 8.853, 12.764], [2.714, 4.008, 19.53], [2.028, 1.572, 19.792], [6.278, 8.711, 22.904], [5.167, 3.459, 23.197], [0.933, 3.188, 19.311], [9.926, 0.154, 12.698], [6.281, 1.708, 22.911], [5.069, 8.592, 19.158], [10.422, 6.96, 23.186], [3.644, 8.505, 20.594], [9.054, 6.963, 24.656], [6.61, 10.458, 24.722], [7.756, 8.711, 24.289], [9.006, 5.212, 22.703], [6.461, 7.02, 19.469], [1.356, 3.46, 24.724], [9.052, 10.463, 24.666], [3.753, 1.707, 22.717], [4.634, 10.493, 20.868], [8.631, 1.476, 20.676], [2.394, 0.802, 14.506], [7.758, 1.709, 24.294], [10.418, 10.463, 23.191], [3.801, 3.456, 24.673], [6.248, 10.341, 19.224], [8.827, 1.59, 16.833], [6.281, 5.211, 22.903], [6.611, 3.464, 24.719], [1.359, 6.957, 24.719], [7.748, 3.426, 20.385], [9.051, 3.462, 24.659], [9.243, 4.802, 17.142], [3.752, 5.206, 22.717], [6.479, 3.613, 18.877], [1.034, 1.711, 22.908], [6.612, 6.962, 24.717], [7.361, 10.493, 20.952], [7.132, 7.303, 14.946], [2.664, 4.069, 12.11], [10.039, 8.193, 11.722], [8.302, 0.052, 14.031], [6.254, 9.722, 15.099], [7.668, 3.402, 17.288], [6.196, 6.706, 15.262], [1.804, 8.695, 13.694], [10.338, 2.749, 17.624], [6.347, 0.043, 16.03], [2.914, 5.568, 16.624], [5.89, 10.33, 17.205], [10.348, 4.974, 18.928], [5.285, 5.286, 19.105], [10.368, 8.5, 16.675], [1.244, 9.086, 18.953], [9.207, 10.207, 16.253], [9.538, 1.878, 14.863], [9.497, 6.652, 16.752], [2.292, 1.9, 14.856], [3.782, 4.806, 16.647], [6.996, 1.174, 15.805], [8.104, 7.863, 14.632]]}, "structure_after_r2SCAN": {"cell_angstrom": [10.5, 10.5, 30.0], "elements": "O O Si O Si O Si O O O O Si O Si O O Si O O O O O O Si O O O O Si O O O Si Si Si O O Si O O Si O Si O O Si Si O O Si O Si Si O Si Si O O O O O O O O O O O Si O O Si Si O O Hf Hf O O O Hf Hf O O O O Hf Hf O Hf O Hf Hf O O O O O O O Hf Hf O O O O O O O O O Hf Hf O O O Hf Hf O O Hf O Hf O O O O Hf O Hf Hf O Hf Hf O O O O O Hf O Hf O O O C O O Dy O O O C O C O O O O Dy C O O O C C O O", "tags": "00001100111011010101000000110000100001011011001110101111010001100100101011122122111212212221211121221111211112211212122221222111222112221212122111111111111111111111111", "positions_angstrom": [[2.664, 7.051, 7.492], [5.564, 3.476, 7.964], [6.219, 0.589, 6.994], [2.446, 10.055, 8.904], [4.315, 4.154, 11.793], [6.255, 10.248, 10.095], [6.163, 3.412, 6.463], [1.375, 8.033, 5.46], [7.95, 9.221, 11.972], [6.73, 6.682, 10.126], [0.311, 9.962, 10.158], [8.824, 4.387, 7.281], [4.885, 5.694, 11.853], [6.592, 2.233, 12.172], [7.292, 1.156, 8.106], [0.693, 5.621, 11.323], [5.41, 6.345, 5.97], [4.123, 7.124, 9.829], [6.736, 7.254, 5.66], [5.0, 3.476, 16.354], [0.376, 8.959, 7.711], [8.032, 5.595, 7.961], [9.531, 3.603, 8.522], [0.558, 3.048, 8.544], [3.46, 4.846, 8.542], [6.916, 9.828, 6.259], [5.35, 3.192, 12.672], [6.898, 2.251, 10.582], [0.179, 8.973, 6.113], [4.008, 6.889, 5.276], [3.392, 2.081, 8.564], [5.607, 4.732, 5.646], [1.128, 4.063, 11.521], [7.649, 8.38, 6.451], [3.836, 6.4, 8.419], [9.908, 4.815, 6.141], [5.872, 1.86, 5.997], [9.652, 9.782, 11.298], [5.21, 6.528, 7.568], [1.33, 7.638, 9.745], [9.401, 3.159, 13.736], [7.77, 8.082, 8.062], [5.327, 6.972, 10.907], [9.336, 6.701, 9.776], [9.162, 8.438, 5.814], [3.307, 0.58, 7.941], [7.929, 6.788, 9.021], [7.968, 2.635, 13.004], [9.303, 4.406, 14.77], [0.934, 4.253, 6.035], [0.09, 3.416, 12.632], [4.21, 3.451, 8.828], [7.365, 0.917, 9.714], [6.318, 0.608, 12.55], [1.146, 9.138, 9.111], [6.445, 9.672, 11.588], [0.987, 2.714, 5.414], [4.55, 3.488, 10.373], [1.383, 4.032, 7.565], [1.86, 5.415, 5.402], [4.829, 0.07, 7.69], [1.068, 3.231, 10.103], [8.721, 0.423, 10.368], [2.594, 0.757, 6.486], [7.766, 3.491, 6.482], [10.11, -0.32, 20.614], [0.278, 0.039, 5.606], [2.464, 6.873, 5.872], [5.473, 8.366, 11.768], [0.528, 1.597, 7.795], [0.142, 7.014, 10.67], [1.073, 1.298, 6.265], [8.021, 0.776, 18.385], [7.902, 5.249, 18.417], [9.216, 4.974, 20.09], [2.667, 8.423, 23.885], [1.197, 8.426, 22.491], [1.324, 8.338, 14.163], [9.168, 8.434, 22.284], [2.669, 1.421, 23.884], [9.221, 8.338, 20.17], [7.737, 8.436, 18.753], [5.222, 6.668, 20.695], [1.521, 10.175, 24.305], [10.549, 8.539, 18.467], [2.668, 4.919, 23.882], [10.585, 3.173, 22.769], [10.448, 3.158, 20.61], [7.922, 4.925, 23.869], [3.966, 6.672, 24.254], [5.331, 6.674, 22.779], [3.957, 1.584, 20.127], [3.965, 10.172, 24.26], [5.064, 3.222, 20.705], [2.03, 2.872, 15.514], [10.354, 6.661, 20.603], [9.168, 1.424, 22.287], [7.896, 6.604, 20.544], [1.2, 4.922, 22.486], [5.329, 10.174, 22.781], [3.963, 4.98, 20.129], [1.87, 8.596, 17.247], [5.446, 1.558, 18.69], [2.778, 6.516, 19.907], [3.914, 8.428, 22.298], [2.026, 9.035, 19.421], [2.428, 9.252, 12.351], [2.948, 3.609, 19.12], [2.101, 1.271, 19.701], [6.443, 8.425, 22.485], [5.332, 3.173, 22.778], [1.105, 2.845, 18.998], [10.096, 0.049, 12.643], [6.446, 1.422, 22.492], [5.153, 8.266, 18.77], [10.587, 6.674, 22.767], [3.741, 8.204, 20.176], [9.218, 6.677, 24.237], [6.775, 10.172, 24.303], [7.92, 8.425, 23.87], [9.171, 4.926, 22.284], [6.589, 6.749, 19.099], [1.521, 3.174, 24.305], [9.217, 10.176, 24.247], [3.917, 1.42, 22.298], [4.728, 10.193, 20.459], [8.746, 1.144, 20.266], [1.971, 0.609, 15.024], [7.923, 1.423, 23.874], [10.583, 10.176, 22.772], [3.966, 3.169, 24.254], [6.303, 10.052, 18.873], [8.942, 1.324, 16.636], [6.446, 4.925, 22.484], [6.776, 3.177, 24.3], [1.524, 6.671, 24.3], [7.909, 3.123, 20.006], [9.216, 3.175, 24.24], [9.187, 4.788, 16.78], [3.917, 4.92, 22.298], [6.586, 3.285, 18.531], [1.199, 1.425, 22.489], [6.777, 6.676, 24.298], [7.415, 10.281, 20.622], [7.955, 7.124, 14.196], [2.696, 4.057, 12.11], [10.162, 8.146, 11.701], [8.384, 0.078, 13.819], [6.613, 9.374, 14.81], [7.862, 3.156, 16.99], [7.046, 6.417, 14.204], [1.824, 8.835, 13.222], [10.549, 1.892, 17.64], [6.508, -0.31, 15.754], [3.67, 5.331, 15.997], [5.939, 9.892, 16.861], [10.43, 4.576, 18.394], [5.415, 4.998, 18.676], [10.434, 8.299, 16.079], [1.353, 8.722, 18.389], [9.298, 10.02, 15.903], [9.601, 1.888, 14.742], [9.235, 6.651, 16.516], [1.983, 1.738, 15.26], [4.327, 4.408, 16.181], [7.032, 0.892, 15.63], [8.892, 7.827, 14.146]]}, "notes_on_the_results": {"known_limit": "Where our DFT code holds a lanthanide's 4f shell in the core, it uses pslibrary's PAW files with an added f projector. That projector was set by agreement with VASP, so a repeat in VASP isn't wholly independent. "}, "run_times": ["melt and quench of 2 cells with the learned potential PET-MAD, 64 runs (167 atoms): 2,157 to 5,094 s each on 4 vCPUs (AMD EPYC, Intel Xeon).", "r²SCAN relaxation in our DFT code, 122 runs (167 atoms): 182 to 1,385 s each on 16 vCPUs (AMD EPYC, Intel Xeon).", "HSE06 single point in our DFT code, 4 runs (167 atoms): 470 to 719 s each on 16 vCPUs (AMD EPYC).", "r²SCAN relaxation in our DFT code (167 atoms): 643 s on 16 vCPUs (AMD EPYC)."]}